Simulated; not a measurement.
{"formula": "Cr2AlC", "space_group": "P6_3/mmc", "property": "the elastic constants, and the bulk, shear and Young's moduli", "method": {"name": "small strains, starting from the crystal as relaxed in PBE+D3", "program": "our DFT code", "run_in": "PBE+D3", "as_run": ["Our DFT code strained the relaxed crystal, in PBE+D3."], "in_general": "The cell is strained slightly along each independent direction, its atoms are relaxed, and the elastic constants are read from the stresses, in the ground state's own method and magnetic order. The moduli are Hill's means for a dense polycrystal at 0 K. They say how a perfect crystal gives at first, and nothing of when it yields or breaks. Our DFT code, VASP or ABINIT gives the forces and stresses, and our own scripts fit the constants to them. Outside our DFT code they also relax the atoms, and they correct VASP's stress for its cutoff."}, "notes": ["Our DFT code strained the relaxed crystal, in PBE+D3."], "values": {"bulk_modulus_in_GPa": 191, "shear_modulus_in_GPa": 143, "Young's_modulus_in_GPa": 344}, "structure": {"cell": {"a": 2.816, "c": 12.598}, "sites": [["Cr", "4f", "1/3", "2/3", 0.5854], ["Al", "2c", "1/3", "2/3", 0.25], ["C", "2a", 0, 0, 0]], "relaxed_in": "PBE+D3", "starting_structure": "a calculated one from the Materials Project"}, "notes_on_the_results": {"notes": ["Elastic constants in GPa (atoms relaxed under strains of about 2%, x along a and y in the plane of a and b, averaged over magnetic domains): C₁₁ = 374, C₁₂ = 75.1, C₁₃ = 110, C₃₃ = 380, C₄₄ = 145.", "A polycrystal, by Hill's mean: bulk modulus 191 GPa, shear modulus 143 GPa, Young's modulus 344 GPa, Poisson's ratio 0.20."]}, "run_times": {"this_calculation": ["Our DFT code, PBE+D3 relaxation in a fixed cell for the elastic constants, 7 runs (16 atoms, 2,016 k-points, spin-polarised): from 61 s (3 steps) to 5.2 min (4 steps) on 16 vCPUs, summing to 19 min."]}}